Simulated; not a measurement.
{"formula": "Ca3SeS2", "space_group": "Immm", "property": "effective masses", "method": {"name": "r²SCAN without spin–orbit coupling or phonons, as the bare bands' conductivity masses, averaged over each edge's carriers at 300 K", "program": "The DFT code and BoltzTraP2 26.3.1", "known_error": "In our tests against HSE06 with spin–orbit coupling, r²SCAN's mean masses were 8% off for the electrons of 12 semiconductors and 13% off for the holes of nine, which were mostly too light."}, "notes": ["A carrier's mass is the harmonic mean over directions.", "The distance to the next band is the least at one k-point, among the states within 0.1 eV of the edge.", "Coordinates of k are in the reciprocal axes of the conventional cell.", "The remaining notes are on the crystal's structure and ground state.", "The gap in r²SCAN is typically 20 to 30% too narrow, by our tests."], "values": {"electron_mass_mₑ": 0.42, "electron_masses_by_direction_mₑ": {"along b": 0.41, "along a": 0.43, "along c": 0.44}, "electron_density_of_states_mass_mₑ": 1.0, "effective_density_of_conduction_states_at_300_K_per_cm3": 2.6e+19, "conduction_bottom_at": "zone-boundary point k = (0.5, 0, 0.5)", "distance_to_the_next_conduction_band_eV": 0.68, "hole_mass_mₑ": 0.75, "hole_masses_by_direction_mₑ": {"along a": 0.48, "along c": 0.93, "along b": 1.2}, "hole_density_of_states_mass_mₑ": 0.81, "effective_density_of_valence_states_at_300_K_per_cm3": 1.8e+19, "valence_top_at": "Γ", "distance_to_the_next_valence_band_eV": 0.0}, "structure": {"cell": {"a": 4.08, "b": 5.783, "c": 12.256}, "sites": [["Ca", "2a", 0, 0, 0], ["Ca", "4i", 0, 0, 0.3273], ["Se", "2d", 0.5, 0, 0.5], ["S", "4j", 0.5, 0, 0.1661]], "relaxed_in": "r²SCAN", "starting_structure": "a calculated one from the Alexandria database"}, "ground_state": {"method": "r²SCAN", "program": "dft", "energy_above_hull_meV_per_atom": 9, "magnetic_order": "none"}, "run_times": {"this_property": ["r²SCAN single point with band energies, 4 runs (6 atoms, 64 k-points): from 9 s (bands at 66 k-points) to 26 s (bands at 222 k-points) on 4 vCPUs (AMD EPYC), summing to 69 s.", "r²SCAN single point with band energies, 2 runs (6 atoms, 64 k-points, bands at 320 k-points): 7 to 18 s each on 16 vCPUs (AMD EPYC).", "BoltzTraP2, band interpolation and Boltzmann transport (6 atoms, 5 bands, 657 irreducible k-points): 44 s on 4 vCPUs (AMD EPYC).", "Together these used 14 vCPU-minutes."]}}